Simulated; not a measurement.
{"formula": "LaMg11Zn", "space_group": "C2/m", "property": "orbital make-up of the electronic states", "method": {"name": "r²SCAN, with Löwdin's projections of the states", "program": "our DFT code", "known_error": "In our tests on 61 crystals, our DFT code and VASP agreed within 0.05 eV on a centre and 1 point on a share nine times in ten, but another choice of orbitals often changes a share by 10 to 60% of itself, and typically moves a centre by 0.1 eV, or by 0.3 for an early metal's d and 0.7 for a metal's p."}, "notes": ["Our DFT code projects the states on free atoms' orbitals, made orthogonal by Löwdin's method, and our own script averages over energy, so counts and shares are approximate.", "A shell's centre is the mean energy of the middle 80% of its filled states, over all its element's atoms, and its marks are the means around their 10% and 90% points. Its count includes its share of the bonds, so a formally empty shell has one too.", "In our tests against measurement (in arXiv:1505.05245 and arXiv:2007.11150), r²SCAN put the d states of Zn and Cd 1.6 to 3.2 eV too high.", "Energies are from the Fermi level, and states are counted down to −12 eV, or −17 for La 5d and Zn 3d. A shell may have gaps between its marks, so its centre is a mean and needn't be a level. Weight in a distant band can pull a mark far out, and the centre too.", "Densities of states are of both spins, and are converged to about 5%, except beside narrow peaks and in dips. Those at the Fermi level are averaged over about 0.1 eV, so beside a steep edge they take in its tail.", "The d shell of La is wide enough to take in part of the neighbours' states, so its weight in the filled states and at the Fermi level can be too high.", "The f shell of La is empty in the free atom, so its count is mixed in from other states, and its weight in the filled states and at the Fermi level depends much on the projection."], "caution": "Some of these results are doubtful; see the notes after them.", "structure": {"cell": {"a": 5.775, "b": 14.478, "c": 7.718, "beta": 111.1}, "sites": [["La", "2a", 0, 0, 0], ["Mg", "2c", 0, 0, 0.5], ["Mg", "4e", 0.25, 0.25, 0], ["Mg", "8j", 0.1014, 0.3951, 0.2197], ["Mg", "8j", 0.18, 0.1735, 0.357], ["Zn", "2d", 0, 0.5, 0.5]], "relaxed_in": "r²SCAN", "starting_structure": "a calculated one from the Alexandria database"}, "values": {"filled_shells": {"La 5d": {"electrons_per_atom": 3.2, "centre_eV": -1.26, "lower_mark_eV": -3.5, "upper_mark_eV": -0.3}, "La 4f": {"electrons_per_atom": 0.1, "centre_eV": -0.91, "lower_mark_eV": -2.7, "upper_mark_eV": -0.1}, "Zn 3d": {"electrons_per_atom": 10.0, "centre_eV": -7.42, "lower_mark_eV": -7.5, "upper_mark_eV": -7.4}}, "states_at_the_fermi_level_per_eV_per_atom": 0.36, "mean_states_per_eV_per_atom_in_ranges_from_the_fermi_level": {"−1.5 to 0 eV": 0.47, "−0.3 to 0 eV": 0.39, "0 to 0.3 eV": 0.37, "0 to 1.5 eV": 0.48}, "shares_at_the_fermi_level_percent": {"La 5d": 23, "La 4f": 2, "the rest": 75}, "states_at_the_fermi_level_per_eV_per_atom_of_its_element": {"La 5d": 1.07, "La 4f": 0.088, "Zn 3d": 0.003}}, "ground_state": {"method": "r²SCAN", "program": "our DFT code", "energy_above_hull_meV_per_atom": 2, "magnetic_order": "none"}, "notes_on_the_results": {"notes": ["Within 1.5 eV of the Fermi level the density of states, per eV and atom and averaged over about 0.1 eV, is highest (0.91) at the upper end of that range. Within 1.5 eV of the Fermi level it is lowest (0.33) at +0.45 eV.", "The rest of the states lies in shells that aren't named, such as most elements' outer s, or in no orbital, as between the atoms. At the Fermi level it is so large that the named shells are a poor description. Most metals' empty p shells aren't projected on, so their neighbours' counts and shares take in part of that weight."]}, "run_times": {"this_property": ["Our DFT code, r²SCAN single point with density of states (13 atoms, 245 k-points, 1,521-point k-mesh for the density of states): 53 s on 16 vCPUs (AMD EPYC)."]}}